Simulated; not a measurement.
{"formula": "BaCa4Cu2N4", "space_group": "P4/ncc", "property": "surface energy and band edges", "of": {"face": "(1 0 0)", "terminations": ["Ba, with CaN at 1.01 Å beneath it as cut", "CaN, with Cu at 0.25 Å beneath it as cut"]}, "method": {"name": "r²SCAN on a slab", "program": "dft"}, "notes": ["The cut breaks 7.8 Ca–N (2.46 to 2.50 Å) and 3.9 Ba–N (2.90 Å) bonds per nm², for the two new faces together.", "The slab's two sides differ, so its energy and stress are their means, and any pair of numbers is in the order of the terminations.", "The slab is bare and stoichiometric. A learned potential (PET-OMat) chose its cut."], "caution": "Some of these results are doubtful; see the notes after them.", "structure": {"origin_choice": 2, "cell": {"a": 8.228, "c": 12.42}, "sites": [["Ba", "4c", 0.25, 0.25, 0.1555], ["Ca", "16g", 0.0839, 0.6306, 0.0877], ["Cu", "8f", 0.097, 0.903, 0.25], ["N", "16g", 0.0693, 0.6245, 0.8963]], "relaxed_in": "r²SCAN", "starting_structure": "a measured one from the Crystallography Open Database", "slab": {"atoms": 132, "thickness_A": 24.7, "surface_cell": {"a": 8.23, "b": 12.42, "gamma": 90.0}}}, "values": {"mean_surface_energy_J_per_m2": null, "ionisation_energy_eV": null, "electron_affinity_eV": null}, "ground_state": {"method": "r²SCAN", "program": "dft", "energy_above_hull_meV_per_atom": 0, "magnetic_order": "none"}, "notes_on_the_results": {"notes": ["As cut, the slab has an electric field inside, from a polar cut or from charge that passes between its sides, and it wasn't relaxed. Another termination of this face needn't have one. Such a field tilts a slab's levels, and makes its energy depend on its thickness. So its figures are unreliable, and none is given as a value.", "The remaining notes are on the crystal's structure and ground state.", "In r²SCAN, a gap as narrow as this crystal's is often half the real one, or less."], "on_the_method": {"known_error": "None applies, since it gives no value."}}, "run_times": {"this_property": ["The learned potential PET-OMat, first guess at the structure, which DFT may not use (44 atoms): 10 s on 4 vCPUs (AMD EPYC).", "The learned potential PET-OMat, screening and relaxations of candidate slabs, 4 runs: from 44 s (at most 128 atoms, 1 face) to 11 min (at most 200 atoms, 9 faces) on 16 vCPUs (AMD EPYC), summing to 18 min.", "r²SCAN single point, 17 runs: from 25 s (44 atoms, 16 k-points, cell with vacuum) to 12 min (132 atoms, 35 k-points, cell with vacuum) on 16 vCPUs, summing to 47 min.", "r²SCAN single point (44 atoms, 4 k-points, cell with vacuum): 53 s on 4 vCPUs (Intel Xeon).", "r²SCAN relaxation in a fixed cell, 6 runs (cell with vacuum): from 15 s (44 atoms, 9 k-points, 4 steps) to 3.9 min (132 atoms, 6 k-points, 6 steps) on 16 vCPUs (Intel Xeon), summing to 14 min.", "r²SCAN single point with band energies, 4 runs: from 12 s (44 atoms, 32 k-points, bands at 1 k-point) to 6.7 min (132 atoms, 12 k-points, bands at 17 k-points, cell with vacuum) on 16 vCPUs, summing to 11 min.", "HSE06 single point (44 atoms, 18 k-points): 48 s on 32 vCPUs (Intel Xeon).", "HSE06 single point, 3 runs (4 k-points, cell with vacuum): from 84 s (44 atoms) to 17 min (88 atoms) on 16 vCPUs (Intel Xeon), summing to 28 min.", "Together these used 32 vCPU-hours.", "These runs were for 5 cuts of its faces together."]}}